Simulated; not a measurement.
{"formula": "PdTcBr6", "space_group": "C2/m", "property": "relaxed structure and formation energy", "method": {"name": "r²SCAN+rVV10", "program": "dft", "known_error": "On crystals of molecules or chains in our tests, it missed measured formation enthalpies by 0.07 eV per atom and volumes by 3% on average. Its competing phases and elements may have used any of our builds. Put on one zero, their energies agreed within 0.13 meV per atom in nine of ten, but about one magnetic run in fifty ended in another state."}, "notes": ["DFT took every step of the relaxation. No distortion of lower symmetry was looked for, except any that an order of spins or orbitals brings, so the crystal may be unstable against one.", "The hull is built from a list of measured and predicted phases of these elements, in the same method. Most of those were relaxed by a learned potential and then loosely by DFT, which in a few left the potential's cell as it was.", "In our tests the cohesive energies of 22 transition metals missed by 0.4 eV per atom on average, and a compound carries its elements' errors in proportion.", "The density takes Tc's mass number as 98.", "A label such as Br1 counts that element's sites, in the structure's order.", "The formation energy is relative to fcc Pd (ferromagnetic in r²SCAN+rVV10, unlike the real metal; the moments lower that metal by about 10 meV per Pd atom), hcp Tc and solid Br₂.", "Our list of phases has no other structure of this formula, so none was compared.", "Technetium has no stable isotope, so this crystal is radioactive.", "Its gap is called direct or indirect in the zone of the magnetic cell, which is twice as large as the crystal's primitive cell and folds its bands.", "Without a U, the gap in r²SCAN+rVV10 of a compound with moments on an open d shell can be several times too narrow.", "r²SCAN+rVV10 can choose the wrong magnetic order, or give one to a crystal that really has none."], "caution": "Some of these results are doubtful; see the notes after them.", "structure": {"cell": {"a": 6.623, "b": 10.904, "c": 6.686, "beta": 105.29}, "sites": [["Pd", "2a", 0, 0, 0], ["Tc", "2c", 0, 0, 0.5], ["Br", "4i", 0.3617, 0, 0.7256], ["Br", "8j", 0.1058, 0.1589, 0.2677]], "relaxed_in": "r²SCAN+rVV10", "before_relaxation": {"source": "a calculated one from the Alexandria database", "space_group": "C2/m", "cell": {"a": 7.572, "b": 11.383, "c": 6.855, "beta": 104.75}, "sites": [["Pd", "2a", 0, 0, 0], ["Tc", "2c", 0, 0, 0.5], ["Br", "4i", 0.3203, 0, 0.7094], ["Br", "8j", 0.0885, 0.1523, 0.265]]}}, "values": {"formation_energy_eV_per_atom": -0.458, "energy_above_hull_meV_per_atom": 45, "cohesive_energy_eV_per_atom": 2.96, "band_gap_eV": 0.74, "gap_is_direct": false, "least_direct_gap_eV": 0.79, "density_g_per_cm3": 4.87, "volume_Å3_per_atom": 29.11, "magnetic_order": "antiferromagnetic", "kind_of_order_is_decided_in_this_method": true, "net_moment_μB_per_formula_unit": 0.0, "dimensions_of_bonding": 1, "is_polar": false, "nearest_neighbours_Å": {"Pd–Br": 2.46, "Tc–Br": 2.47}, "neighbours": {"Pd": "6 Br (4 at 2.46 and 2 at 3.38 Å) and 2 Tc at 3.34 Å [PdBr₄ square]", "Tc": "6 Br (2 at 2.47 and 4 at 2.55 Å) [TcBr₆ octahedron, angles 86 to 94°]", "Br1": "1 Tc at 2.47 Å and 1 Pd at 3.38 Å (Tc–Br–Pd 68°)", "Br2": "1 Pd at 2.46 Å and 1 Tc at 2.55 Å (Pd–Br–Tc 84°)"}, "lowest_mixture_of_other_formulas": [{"formula": "TcBr4", "space_group": "Pbca", "share_of_atoms": 0.625, "formation_energy_eV_per_atom": -0.566, "structure_is_from": "the Materials Project"}, {"formula": "PdBr2", "space_group": "P2_1/c", "share_of_atoms": 0.375, "formation_energy_eV_per_atom": -0.4, "structure_is_by_analogy": true}], "energy_above_that_mixture_meV_per_atom": 45, "lower_form_from_a_second_start": {"space_group": "C2/m", "cell": {"a": 6.688, "b": 10.786, "c": 7.185, "beta": 121.89}, "sites": [["Pd", "2a", 0, 0, 0], ["Tc", "2c", 0, 0, 0.5], ["Br", "4i", 0.4345, 0, 0.7191], ["Br", "8j", 0.0061, 0.1619, 0.2444]]}}, "notes_on_the_results": {"notes": ["Through its 6 Br, Pd shares faces with 2 Tc. Through its 6 Br, Tc shares faces with 2 Pd.", "The strongest bonds, judged by their lengths, form chains, and the shortest contact between those is Br–Br at 3.64 Å.", "Started from a learned potential's guess instead, DFT relaxes the crystal into another form, with space group C2/m and 27.50 Å³ per atom, which is 12 meV per atom lower, and which the energy above the hull doesn't count. That form is antiferromagnetic, with moments of up to 2.08 μB within atomic spheres.", "Neighbours in that form: Pd has 6 Br (4 at 2.46 and 2 at 3.21 Å) [PdBr₄ square]. Tc has 6 Br (2 at 2.47 and 4 at 2.55 Å) [TcBr₆ octahedron, angles 86 to 94°]. Br1 has 1 Tc at 2.47 Å and 1 Pd at 3.21 Å (Tc–Br–Pd 179°). Br2 has 1 Pd at 2.46 Å and 1 Tc at 2.55 Å (Pd–Br–Tc 92°). The shortest Pd–Tc distance is 3.59 Å.", "In that form the strongest bonds, judged by their lengths, form chains, and the shortest contact between those is Pd–Br at 3.21 Å.", "The other values and the later notes are of the crystal, and not of that form."]}, "run_times": {"relaxation_and_ground_state": ["The learned potential PET-MAD, first guess at the structure, which DFT may not use (8 atoms): 15 s on 4 vCPUs (Intel Xeon).", "r²SCAN+rVV10 single point, 9 runs (8 atoms): from 6 s (60 k-points, light settings) to 15 s (80 k-points, spin-polarised, light settings) on 4 vCPUs (Intel Xeon), summing to 94 s.", "r²SCAN+rVV10 single point, 19 runs (spin-polarised): from 5 s (8 atoms, 100 k-points, light settings) to 18 s (8 atoms, 192 k-points) on 16 vCPUs (Intel Xeon), summing to 3.6 min.", "r²SCAN+rVV10 relaxation, 10 runs (spin-polarised): from 6 s (8 atoms, 45 k-points, 2 steps) to 43 s (16 atoms, 96 k-points, 4 steps) on 16 vCPUs (Intel Xeon), summing to 3.1 min.", "r²SCAN+rVV10 single point with band energies, 3 runs (16 atoms, 96 k-points, spin-polarised): from 50 s (bands at 78 k-points) to 1.7 min (bands at 181 k-points) on 16 vCPUs (Intel Xeon), summing to 3.4 min.", "Together these used 2.8 vCPU-hours."]}}